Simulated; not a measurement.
{"material": "amorphous Sn₃₉In₂₂Zn₂₂Al₁₇ oxide", "nominal_atomic_percent": {"Al": 6.58, "In": 8.51, "O": 61.32, "Sn": 15.09, "Zn": 8.51}, "how_its_cells_were_made": "The learned potential PET-MAD-S 1.6 cooled 6 melts of about 100 atoms (starting temperature 3400 to 4000 K) at 76 to 89 K/ps, with its pressure corrected to DFT's, to 45% of their starting temperature, and then to 300 K in a few ps. VASP, in r²SCAN+rVV10 without spin, then relaxed each glass's atoms and volume at 0 K. Springs kept the hot anions from pairing. So fast a quench leaves more disorder than a real glass has, and the composition may really crystallise or unmix.", "cell": "Number 6 of 6. One cell's values scatter about the glass's.", "atoms_in_the_cell": {"Al": 6, "In": 8, "O": 60, "Sn": 15, "Zn": 9}, "structure": {"method": "A learned potential's quench, last relaxed in r²SCAN+rVV10 by our DFT code.", "cubic_cell_side_angstrom": 10.709, "positions_angstrom": {"Al": [[1.93, 1.0, 4.35], [9.58, 5.94, 6.58], [3.12, 1.62, 8.44], [3.16, 6.68, 8.42], [5.73, 4.94, 9.49], [1.85, 8.7, 3.48]], "In": [[6.84, 9.78, 1.13], [5.03, 1.73, 5.64], [10.5, 3.04, 8.66], [9.87, 7.84, 1.34], [7.26, 1.64, 3.02], [0.58, 10.63, 7.24], [6.24, 7.05, 6.97], [2.3, 3.86, 6.33]], "O": [[5.35, 7.58, 4.99], [3.72, 2.33, 9.99], [2.84, 5.07, 1.04], [10.3, 9.42, 5.78], [8.83, 2.17, 9.46], [4.3, 7.77, 7.41], [4.06, 5.2, 9.07], [8.26, 0.93, 4.88], [1.69, 0.59, 8.93], [4.93, 10.35, 5.29], [5.33, 5.13, 6.04], [10.1, 7.35, 7.53], [6.12, 2.93, 4.25], [2.35, 10.41, 3.21], [3.77, 2.47, 7.0], [1.9, 3.17, 8.29], [9.02, 3.83, 3.96], [4.06, 10.54, 8.32], [0.12, 9.0, 2.97], [7.11, 5.65, 3.48], [7.06, 8.95, 7.35], [5.58, 0.75, 1.84], [0.39, 6.27, 2.12], [8.71, 9.26, 0.17], [7.78, 7.59, 1.81], [6.08, 5.62, 0.44], [8.05, 3.3, 6.47], [3.1, 2.36, 4.23], [9.19, 6.52, 10.5], [6.78, 6.12, 8.75], [2.81, 7.84, 2.35], [1.93, 8.81, 7.7], [2.65, 5.91, 6.78], [5.52, 8.84, 2.44], [10.03, 4.82, 7.82], [0.49, 3.69, 5.38], [4.56, 3.27, 1.63], [4.52, 5.3, 3.28], [10.54, 0.8, 0.76], [6.41, 0.97, 7.17], [3.36, 7.75, 9.95], [2.29, 5.15, 4.3], [2.25, 0.25, 5.93], [1.08, 3.45, 2.65], [7.87, 8.94, 4.54], [1.66, 6.02, 9.49], [7.92, 6.13, 6.04], [6.12, 8.66, 10.15], [2.51, 8.13, 5.06], [10.51, 6.35, 5.12], [3.02, 10.44, 0.59], [6.84, 0.57, 10.17], [10.37, 1.74, 7.04], [6.19, 3.28, 9.45], [0.94, 8.56, 0.22], [9.71, 10.15, 8.51], [8.38, 0.04, 2.39], [7.15, 3.04, 1.46], [0.13, 1.09, 4.19], [0.64, 3.64, 10.5]], "Sn": [[2.53, 4.12, 9.98], [0.17, 4.97, 3.73], [9.49, 10.15, 4.04], [7.33, 7.16, 10.44], [2.12, 6.93, 0.75], [9.62, 2.43, 5.37], [3.83, 6.28, 5.06], [5.58, 2.06, 0.25], [6.04, 4.59, 2.14], [6.71, 7.7, 3.52], [9.1, 0.34, 10.13], [3.57, 9.45, 6.48], [2.6, 9.57, 9.58], [3.05, 3.91, 2.82], [7.1, 4.5, 5.19]], "Zn": [[6.06, 10.13, 8.66], [4.06, 10.02, 2.18], [0.23, 2.54, 1.24], [1.21, 10.33, 1.34], [6.9, 10.24, 5.84], [8.96, 8.86, 7.32], [7.38, 2.35, 8.11], [0.85, 7.73, 6.2], [10.46, 6.22, 9.14]]}}, "density": {"method": "The volume that VASP's r²SCAN+rVV10 gave after the learned potential's quench.", "known_error": "It was 4% from the measured density (root mean square) in 45 oxide glasses and dense films.", "g_per_cm3": 5.96}, "thermal_conductivity": {"method": "Calculated by the harmonic theory of Allen and Feldman, in r²SCAN+rVV10 without spin, by our plane-wave PAW DFT code. That relaxed the cell's atoms again at its volume, to 0.003 eV/Å, and found its force constants by perturbation theory, at 500 eV and Γ. They were interpolated to 4×4×4 wavevectors, with the long-ranged forces of the Born charges. A mode's diffusivity sums its couplings to the others by the heat flux, and we gave that sum's delta function a Gaussian's standard deviation of 1.1 meV, which is four spacings of the lower half of the modes. The modes have Bose–Einstein statistics, and the structure is frozen at every temperature. Anharmonicity, the long free paths of sound waves, any electrons' heat and a film's interfaces are left out.", "known_error": "It usually reads low, and it failed its check on films. For about 55 bulk oxide glasses at room temperature, it gave a median 0.8 of the measured value, and 0.65 to 1.1 for eight in ten. About a quarter of those were measured as diffusivities, which we multiplied by our own heat capacities. For 19 oxide and nitride films the median was 0.8 too, but that range was 0.5 to 1.6, and it predicted the changes between one laboratory's films no better than assuming none. In–Zn and In–Ga–Zn oxides read 0.45 to 0.75, and no oxide of Hf or Zr could be checked. Other temperatures are nearly unchecked, and the cold values can be much lower still, as Si₃N₄'s was at 100 K.", "at_300_k_w_per_m_k": 0.758, "along_x_y_and_z_at_300_k_w_per_m_k": [0.691, 0.824, 0.758], "by_temperature_w_per_m_k": {"100 K": 0.409, "150 K": 0.545, "200 K": 0.642, "250 K": 0.71, "300 K": 0.758, "400 K": 0.817, "500 K": 0.849, "600 K": 0.868}}, "dielectric_response": {"method": "Perturbation theory in r²SCAN+rVV10 by our DFT code, on a shifted 2×2×2 mesh, with the ions' part from the harmonic modes at Γ. One soft mode can dominate that part in a cell.", "known_error": "These weren't themselves checked against measurements. In 356 oxide cells both constants were a median 2% above those of a method in VASP, whose static constant erred by about 25% against measured oxides. That one was 1.6 to 1.8 times too high for five of nine films with much La or Zr, and only 0.4 to 0.6 of the four highest measured constants, those of Nb₂O₅, SrTa₂O₆, LaLuO₃ and a bismuth borate.", "electronic_dielectric_constant": 4.03, "static_dielectric_constant": 13.9, "mean_born_charges_e": {"Al": 2.85, "In": 3.19, "O": -2.04, "Sn": 3.99, "Zn": 2.19}}, "run_times": ["r²SCAN+rVV10 relaxation, perturbation theory with a field and Allen–Feldman sums in our DFT code (98 atoms): 598 s on 16 vCPUs (AMD EPYC)."]}